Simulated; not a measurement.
{"formula": "EuAg2SnSe4", "space_group": "I222", "property": "orbital make-up of the electronic states", "method": {"name": "r²SCAN+rVV10, with Löwdin's projections of the states", "program": "our DFT code", "known_error": "In our tests on 61 crystals, our DFT code and VASP agreed within 0.05 eV on a centre and 1 point on a share nine times in ten, but another choice of orbitals often changes a share by 10 to 60% of itself, and typically moves a centre by 0.1 eV, or by 0.3 for an early metal's d and 0.7 for a metal's p."}, "notes": ["Our DFT code projects the states on free atoms' orbitals, made orthogonal by Löwdin's method, and our own script averages over energy, so counts and shares are approximate.", "A shell's centre is the mean energy of the middle 80% of its filled states, over all its element's atoms, and its marks are the means around their 10% and 90% points. Its count includes its share of the bonds, so a formally empty shell has one too.", "Energies are from the valence-band top, and states are counted down to −12 eV, or −17 for Eu 5d, Sn 5s, Sn 5p and Se 4p. A shell may have gaps between its marks, so its centre is a mean and needn't be a level. Weight in a distant band can pull a mark far out, and the centre too.", "The shares of the highest filled and the lowest empty state are means over any states that are degenerate with them. Those within 0.3 eV can differ, since a flatter band nearby can outweigh that state.", "The d shell of Eu is wide enough to take in part of the neighbours' states, so its weight in the filled states can be too high.", "These states are calculated without spin–orbit coupling, which would split Eu 4f, Se 4p and Sn 5p, and could mix or swap the make-up of the band edges.", "The remaining notes are on the crystal's structure and ground state.", "r²SCAN can make the volume of a compound of divalent Eu 5% too small.", "r²SCAN puts europium's filled 4f states too high, so the real gap may be much wider than r²SCAN's.", "r²SCAN+rVV10 can choose the wrong magnetic order, or give one to a crystal that really has none."], "caution": "Some of these results are doubtful; see the notes after them.", "structure": {"cell": {"a": 7.207, "b": 7.322, "c": 7.861}, "sites": [["Ag", "4i", 0, 0, 0.3139], ["Eu", "2b", 0.5, 0, 0], ["Sn", "2d", 0, 0.5, 0], ["Se", "8k", 0.2048, 0.2981, 0.1832]], "relaxed_in": "r²SCAN+rVV10", "starting_structure": "a calculated one, made by putting other elements into a structure from the Materials Project or the Crystallography Open Database and relaxing it with the learned potential PET-OMat"}, "values": {"filled_shells": {"Ag 4d": {"electrons_per_atom": 9.8, "centre_eV": -4.67, "lower_mark_eV": -5.7, "upper_mark_eV": -3.1}, "Eu 5d": {"electrons_per_atom": 1.2, "centre_eV": null, "lower_mark_eV": null, "upper_mark_eV": -2.3}, "Eu 4f": {"electrons_per_atom": 7.0, "centre_eV": -0.24, "lower_mark_eV": -0.3, "upper_mark_eV": -0.2}, "Sn 5s": {"electrons_per_atom": 1.3, "centre_eV": -9.45, "lower_mark_eV": -14.8, "upper_mark_eV": -6.3}, "Sn 5p": {"electrons_per_atom": 2.1, "centre_eV": null, "lower_mark_eV": null, "upper_mark_eV": -3.2}, "Se 4p": {"electrons_per_atom": 4.7, "centre_eV": -3.85, "lower_mark_eV": -6.3, "upper_mark_eV": -1.9}}, "shares_within_0.3_eV_of_the_valence_band_top_percent": {"Eu 4f": 97, "Se 4p": 1}, "shares_within_0.3_eV_of_the_conduction_band_bottom_percent": {"Se 4p": 35, "Sn 5s": 13, "Ag 4d": 5, "Eu 5d": 2, "Eu 4f": 2, "the rest": 42}, "shares_of_the_highest_filled_state_percent": {"Se 4p": 71, "Ag 4d": 25, "Eu 4f": 2, "the rest": 2}, "shares_of_the_lowest_empty_state_percent": {"Se 4p": 28, "Sn 5s": 11, "Ag 4d": 6, "Eu 5d": 2, "Eu 4f": 2, "the rest": 50}}, "ground_state": {"method": "r²SCAN+rVV10", "program": "our DFT code", "energy_above_hull_meV_per_atom": 43, "magnetic_order": "antiferromagnetic", "kind_of_order_is_decided_in_this_method": false}, "notes_on_the_results": {"notes": ["Part of Eu 5d lies far down, among the s bands, which pull its lower mark down to −14.1 eV, and can pull its centre too, which comes out at −5.42 eV, so neither is given as a value.", "Part of Sn 5p lies far down, among the s bands, which pull its lower mark down to −14.1 eV, and can pull its centre too, which comes out at −6.62 eV, so neither is given as a value.", "The rest of the states lies in shells that aren't named, such as most elements' outer s, or in no orbital, as between the atoms. At the conduction-band bottom it is so large that the named shells are a poor description. Most metals' empty p shells aren't projected on, so their neighbours' counts and shares take in part of that weight.", "The remaining notes are on the crystal's structure and ground state.", "The magnetic order is undecided, since the lowest states are too close to rank with confidence."]}, "run_times": {"this_property": ["Our DFT code, r²SCAN+rVV10 single point with density of states (16 atoms, 5×5×5 k-mesh, 448-point k-mesh for the density of states, spin-polarised): 4.4 min on 16 vCPUs (Intel Xeon)."]}}